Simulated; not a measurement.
{"formula": "VO2", "space_group": "C2/c", "property": "relaxed structure and formation energy", "method": {"name": "r²SCAN+U (U = 1 eV on V)", "program": "dft", "known_error": "On oxides and halides with a U in our tests, it missed measured formation enthalpies by 0.03 eV per atom and volumes by 1% on average. Its competing phases and elements may have used any of our builds. Put on one zero, their energies agreed within 0.13 meV per atom in nine of ten, but about one magnetic run in fifty ended in another state."}, "notes": ["A learned potential took the relaxation's first steps, and DFT finished it. No distortion of lower symmetry was looked for, except any that an order of spins or orbitals brings, so the crystal may be unstable against one.", "The hull is built from a list of measured and predicted phases of these elements, in the same method. Most of those were relaxed by a learned potential and then loosely by DFT, which in a few left the potential's cell as it was.", "The energies of the metals with a U, and of O₂, F₂ and Cl₂, each have a shift that is fitted to measured formation enthalpies.", "A label such as V1 counts that element's sites, in the structure's order.", "The formation energy is relative to V's fitted energy and O₂'s fitted energy.", "In our tests on oxides, the gap in r²SCAN with a U missed measured ones by 0.5 eV on average, and was about as often too wide as too narrow.", "r²SCAN+U can choose the wrong magnetic order, or give one to a crystal that really has none.", "With a U, an order of the d orbitals can distort a crystal far more than it really does."], "caution": "Some of these results are doubtful; see the notes after them.", "values": {"formation_energy_eV_per_atom": -2.443, "energy_above_hull_meV_per_atom": 22, "band_gap_eV": 0.72, "gap_is_direct": false, "least_direct_gap_eV": 1.01, "density_g_per_cm3": 3.85, "volume_Å3_per_atom": 11.93, "magnetic_order": "ferromagnetic", "kind_of_order_is_decided_in_this_method": false, "net_moment_μB_per_formula_unit": 1.0, "dimensions_of_bonding": 3, "is_polar": false, "nearest_neighbours_Å": {"V–O": 1.66}, "neighbours": {"V1": "6 O (2 at 1.96, 2 at 2.00 and 2 at 2.08 Å) [VO₆ octahedron, angles 80 to 100°]", "V2": "4 O (2 at 1.66 and 2 at 1.78 Å) [VO₄ tetrahedron]", "O1": "2 V at 1.66 and 1.96 Å (133° apart)", "O2": "3 V (1 at 1.78, 1 at 2.00 and 1 at 2.08 Å)"}, "shortest_distances_of_other_pairs_Å": {"V–V": 3.11}, "lowest_mixture_of_other_formulas": [{"formula": "V8O15", "space_group": "P-1", "share_of_atoms": 0.548, "formation_energy_eV_per_atom": -2.483, "structure_is_from": "the Materials Project"}, {"formula": "V6O13", "space_group": "C2/m", "share_of_atoms": 0.452, "formation_energy_eV_per_atom": -2.405, "structure_is_from": "the Materials Project"}], "energy_above_that_mixture_meV_per_atom": 5}, "measured": ["Measured on VO2 (monoclinic): band gap 0.7 eV (semiconducting phase below 67 C).", "Measured on VO2 (monoclinic): band gap 0.7 eV (semiconducting phase below 68 C).", "Measured on V2O4 (P21/c): density 4.65 g/cm³.", "Measured on VO2 (monoclinic, P21/c): density 4.65 g/cm³ (X-ray density).", "Measured on VO2 (P21/c): formation enthalpy -172 kcal/mol (298 K).", "Measured on V2O4 (P21/c): formation enthalpy -344 kcal/mol (298 K).", "Measured on V2O4 (lenoblite): formation enthalpy -1435 kJ/mol, or -2.479 eV/atom (298 K).", "Measured on VO2 (monoclinic, P21/c): optical gap 0.62 eV (semiconducting phase, just below the 340 K transition, optical measurements).", "Measured on VO2 (P21/c): volume 9.84 Å³/atom (diffraction).", "Measured on VO2 (P21/c): volume 9.79 Å³/atom (diffraction)."], "structure": {"cell": {"a": 5.586, "b": 8.249, "c": 6.213, "beta": 91.24}, "sites": [["V", "4a", 0, 0, 0], ["V", "4e", 0, 0.3569, 0.25], ["O", "8f", 0.0005, 0.2366, 0.0352], ["O", "8f", 0.2347, 0.0234, 0.7461]], "relaxed_in": "r²SCAN+U (U = 1 eV on V)", "before_relaxation": {"source": "a calculated one from the Open Quantum Materials Database", "space_group": "Cmcm", "cell": {"a": 5.636, "b": 8.223, "c": 6.106}, "sites": [["V", "4a", 0, 0, 0], ["V", "4c", 0, 0.3612, 0.25], ["O", "8f", 0, 0.2426, 0.0264], ["O", "8g", 0.2353, 0.9837, 0.25]]}}, "notes_on_the_results": {"notes": ["The crystal's relaxation began in space group Cmcm with 12 atoms in the primitive cell, and didn't keep that symmetry.", "Through its 6 O, V1 shares edges with 2 V, and corners with 6 V (V–O–V 125 to 133°). Through its 4 O, V2 shares corners with 6 V (V–O–V 125 to 133°).", "The crystal lies 22 meV per atom above another structure of this formula, one from our own calculations in space group P2_1/c. That structure has a formation energy of −2.465 eV per atom and 9.8 Å³ per atom, and is listed with 12 atoms in its primitive cell. On its own mesh of k-points, that structure's gap is 0.6 eV in r²SCAN+U (a full calculation may find another magnetic order, and a gap that differs by about 1 eV).", "Another structure of this formula, a measured one (COD 3000344) in space group P2_1/c, lies 13 meV per atom below the crystal.", "The magnetic order is undecided, since the lowest states are too close to rank with confidence.", "Occupations of the d shells' natural orbitals, out of 1 for each spin, with U = 1 eV on V: V1, majority 0.98, 0.94, 0.28, 0.21, 0.16 and minority 0.22, 0.19, 0.10, 0.07, 0.06; V2, majority 0.38, 0.35, 0.34, 0.33, 0.30 and minority 0.35, 0.32, 0.31, 0.27, 0.26.", "The electrons with a U may settle in several states, and this is the lowest that a search found in this cell. The orbitals with a U have less symmetry than the starting structure, and the atoms were free to follow.", "The band gap is indirect, from a point near k = (0.66, 0.03, −0.5) to Γ. Both edges of the gap belong to the majority spin. The least direct gap within one spin lies at Γ. Here k is in the reciprocal axes of the conventional cell."]}, "run_times": {"relaxation_and_ground_state": ["The learned potential PET-OMat, first guess at the structure, which DFT may not use (12 atoms): 11 s on 4 vCPUs (AMD EPYC).", "r²SCAN+U single point, 11 runs (12 atoms): from 7 s (84 k-points, light settings) to 72 s (60 k-points, spin-polarised) on 4 vCPUs (AMD EPYC), summing to 3.3 min.", "r²SCAN+U single point, 17 runs (spin-polarised): from 8 s (24 atoms, 24 k-points, light settings) to 44 s (24 atoms, 144 k-points) on 16 vCPUs (AMD EPYC), summing to 5.1 min.", "r²SCAN+U search for the lowest filling of the orbitals, 3 runs (spin-polarised, light settings): from 41 s (24 atoms, 12 k-points) to 2.3 min (12 atoms, 3×3×3 k-mesh) on 4 vCPUs (AMD EPYC), summing to 5.0 min.", "r²SCAN+U relaxation, 8 runs (spin-polarised): from 10 s (12 atoms, 144 k-points, 2 steps) to 4.0 min (24 atoms, 72 k-points, 22 steps) on 16 vCPUs (AMD EPYC), summing to 7.5 min.", "r²SCAN+U single point with band energies, 3 runs (12 atoms, 294 k-points, spin-polarised): from 12 s (bands at 15 k-points) to 21 s (bands at 277 k-points) on 16 vCPUs (AMD EPYC), summing to 46 s.", "Together these used 4.2 vCPU-hours."]}}